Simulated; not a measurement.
{"formula": "Y3ZrZn4", "space_group": "P4/mmm", "property": "surface energy and work function", "of": {"face": "(0 0 1)", "terminations": ["Zn, with Y at 1.81 Å, Zn at 3.62 Å, Y at 5.42 Å, Zn at 7.27 Å and Zr at 8.76 Å beneath it as cut", "Y, with Zn at 1.84 Å and Zr at 3.34 Å beneath it as cut"]}, "method": {"name": "r²SCAN on a slab", "program": "dft", "known_error": "In our r²SCAN tests on four faces of Fe and Ni, work functions were 0.25 to 1.0 eV too low, and Fe's mean surface energy matched measurement; other magnets' are untested."}, "notes": ["The slab was started in the crystal's magnetic order, and no other was tried at the face.", "The surface stress is rough: in our test on one face of a metal, it went from 0.8 to 1.9 N/m with the mesh and the thickness.", "The cut breaks 32.4 Y–Zn (3.07 Å) and 8.1 Y–Y (3.61 Å) bonds per nm², for the two new faces together.", "The slab's two sides differ, so its energy and stress are their means, and any pair of numbers is in the order of the terminations.", "The slab is bare and stoichiometric. A learned potential (PET-OMat) chose its cut and starting positions, from which r²SCAN relaxed it, with its middle held. A reconstruction may have been missed, and no other thickness was tried."], "caution": "The crystal's structure or ground state is in some doubt; see the notes after the results.", "structure": {"cell": {"a": 3.515, "c": 13.907}, "sites": [["Y", "1a", 0, 0, 0], ["Y", "2g", 0, 0, 0.2598], ["Zr", "1b", 0, 0, 0.5], ["Zn", "2h", 0.5, 0.5, 0.13], ["Zn", "2h", 0.5, 0.5, 0.3925]], "relaxed_in": "r²SCAN", "starting_structure": "a calculated one from the Alexandria database", "slab": {"atoms": 32, "thickness_A": 27.8, "surface_cell": {"a": 4.97, "b": 4.97, "gamma": 90.0}}}, "values": {"mean_surface_energy_J_per_m2": 1.41, "work_function_eV": [4.2, 3.2], "mean_tensile_surface_stress_averaged_over_directions_N_per_m": 1.0, "outer_atoms_move_out_from_slab_middle_A": [{"Zn": -0.02}, {"Y": -0.13}]}, "ground_state": {"method": "r²SCAN", "program": "dft", "energy_above_hull_meV_per_atom": 21, "magnetic_order": "antiferromagnetic"}, "notes_on_the_results": {"notes": ["Another cut of this face gives 1.41 J/m², as the mean of its two sides.", "The remaining notes are on the crystal's structure and ground state.", "DFT often gives a metal weak moments that the real one lacks, so this one's may not be real."]}, "run_times": {"this_property": ["The learned potential PET-OMat, first guess at the structure, which DFT may not use (32 atoms): 8 s on 4 vCPUs (AMD EPYC).", "The learned potential PET-OMat, screening and relaxations of candidate slabs, 4 runs: from 10 s (at most 120 atoms) to 2.2 min (at most 96 atoms, 3 faces) on 16 vCPUs (AMD EPYC), summing to 4.9 min.", "r²SCAN relaxation in a fixed cell, 2 runs (32 atoms, 64 k-points, spin-polarised, cell with vacuum): 72 s (3 steps) and 3.4 min (4 steps) on 16 vCPUs.", "r²SCAN relaxation in a fixed cell, 4 runs (96 atoms, 12 k-points, spin-polarised, cell with vacuum): from 41 min to 2.1 h (both of those: 13 steps) on 32 vCPUs (Intel Xeon), summing to 5.1 h.", "r²SCAN single point, 6 runs (spin-polarised): from 37 s (32 atoms, 121 k-points, cell with vacuum) to 22 min (96 atoms, 16 k-points, cell with vacuum) on 16 vCPUs, summing to 44 min.", "r²SCAN single point, 3 runs (96 atoms, 16 k-points, spin-polarised, cell with vacuum): 33 to 48 min each on 32 vCPUs (Intel Xeon), summing to 1.9 h.", "r²SCAN relaxation in a fixed cell, with its SCF unconverged, 2 runs (96 atoms, 12 k-points, spin-polarised, cell with vacuum): 2.6 h and 14 h (3 steps) on 32 vCPUs (Intel Xeon).", "r²SCAN relaxation in a fixed cell, out of memory (96 atoms, 12 k-points, spin-polarised, cell with vacuum): 6 s on 32 vCPUs (Intel Xeon).", "Together these used 779 vCPU-hours.", "These runs were for 7 cuts of its faces together."]}}